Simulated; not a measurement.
{"formula": "Cu2HgSiTe3Se", "space_group": "Cm", "property": "point defect", "of": {"defect": "interstitial H"}, "method": {"name": "r²SCAN+rVV10 supercell at one k-point, searched from several starting structures in PBEsol, corrected for its size, and set against HSE06's band edges", "program": "VASP 6.6.1, with our DFT code for the band edges and the permittivity, and pydefect 0.10.1 for the correction", "known_error": "Hydrogen's levels were 0.07 eV from measured ones on average in eight semiconductors; formation energies were 0.5 eV off for Schottky and Frenkel pairs, nearly all in halides, and a like calculation of neutral oxygen vacancies was 0.8 eV off."}, "notes": ["Charges from +1 to −1 were calculated, in a supercell of 48 atoms whose images lie 11.1 Å apart. There, at one mean-value k-point, away from Γ, VASP relaxed twelve defect structures with PBEsol, and then, with r²SCAN+rVV10, the best at each charge that the defect held. A relaxation stops, often at its first step in the second functional, once it is predicted to gain under 4 meV more in the first or 8 meV in the second, and that gain is counted. One that runs out of steps may have up to 50 meV left. The size correction (after Kumagai and Oba) uses a static permittivity of 12.6 to 16.6 by axis, from our DFT code's perturbation theory with r²SCAN. That functional gives this crystal a direct gap of only 0.27 eV, so the permittivity is a rough one, from a coarse k-mesh that avoids the points of high symmetry.", "H₂ is taken as no richer than at 1000 K and 1 bar, and all else is at 0 K.", "Only its likeliest places were calculated, so a lower one may have been missed. Only the nearest neighbours are listed, so longer bonds may be left out.", "The remaining notes are on the crystal's structure and ground state.", "r²SCAN+rVV10 puts Cu's and Ag's filled d levels too high, so such a compound's gap is typically 0.6 to 1.1 eV too narrow, and can close.", "With spin–orbit coupling a gap in r²SCAN+rVV10 is usually too narrow, so it needn't be nearer the real one than the gap without."], "structure": {"cell": {"a": 8.51, "b": 8.543, "c": 7.121, "beta": 126.05}, "sites": [["Cu", "4b", 0, 0.2365, 0], ["Hg", "2a", 0.5011, 0, 0.4891], ["Si", "2a", 0.0069, 0, 0.4757], ["Te", "2a", 0.6368, 0, 0.2091], ["Te", "4b", 0.1328, 0.2275, 0.7585], ["Se", "2a", 0.0989, 0, 0.2275]], "relaxed_in": "r²SCAN+rVV10", "starting_structure": "a calculated one from the Open Quantum Materials Database"}, "values": {"host_band_gap_eV": 0.7, "stable_charges": [1, -1], "transition_levels": [{"charges": "+1/-1", "above_valence_band_eV": 0.38, "below_conduction_band_eV": 0.33}], "formation_energy_with_fermi_level_at_valence_band_top_eV": {"+1": 1.29, "-1": 2.04}, "formation_energy_with_fermi_level_in_mid_gap_eV": 1.64, "growth_for_these_energies": {"favours_the_defect": "most", "chemical_potentials_from_elements_at_0_K_eV": {"H": -0.71}, "in_equilibrium_with": ["H₂ gas at 1000 K and 1 bar"]}}, "ground_state": {"method": "r²SCAN+rVV10", "program": "our DFT code", "energy_above_hull_meV_per_atom": 23, "magnetic_order": "none"}, "notes_on_the_results": {"notes": ["Aligned by the mean electrostatic potential, HSE06's valence-band top lies 0.43 eV below r²SCAN+rVV10's, and its conduction-band bottom 0.14 eV above r²SCAN+rVV10's, whose gap is 0.14 eV with the supercell's settings. Spin–orbit coupling is left out, and may narrow that gap by up to a few tenths of an eV. Unless it is said below, a deep level stays put while those edges move, so its depth changes by that edge's shift.", "The level (+1/−1) takes more than one electron at once (negative U), and there the charge 0 lies 0.32 eV higher by a hydrogen-like estimate.", "At a charge of +1, it has 1 Se at 1.51 Å, and one Hg atom has moved 0.8 Å away from it. At a charge of −1, it has 1 Si at 1.46 Å, and one Si atom has moved 0.8 Å towards it."]}, "run_times": {"this_property": ["Our DFT code, r²SCAN single point, 2 runs (8 atoms): 12 s (48 k-points) and 28 s (200 k-points) on 4 vCPUs (AMD EPYC).", "Our DFT code, r²SCAN single point with band energies (8 atoms, 5×5×5 k-mesh, bands at 172 k-points): 15 s on 16 vCPUs (AMD EPYC).", "Our DFT code, r²SCAN single point with band energies, 3 runs (8 atoms): from 11 s (100 k-points, bands at 4 k-points) to 20 s (5×5×5 k-mesh, bands at 5 k-points) on 4 vCPUs, summing to 51 s.", "Our DFT code, HSE06 single point with band energies, 2 runs (8 atoms, 75 k-points): 2.1 min (bands at 2 k-points) and 2.1 min (bands at 5 k-points) on 16 vCPUs (AMD EPYC).", "Our DFT code, HSE06 single point (8 atoms, 75 k-points): 81 s on 16 vCPUs (AMD EPYC).", "Our DFT code, r²SCAN DFPT permittivity and Born charges with their ground state (8 atoms, 45 k-points): 13 min on 4 vCPUs (Intel Xeon 6975P-C).", "Our DFT code, r²SCAN DFPT Γ-point phonons with their ground state (8 atoms, 45 k-points): 39 min on 4 vCPUs (AMD EPYC 9R45).", "pydefect, finite-size charge corrections, 12 runs: 2 to 4 s each on 4 vCPUs (AMD EPYC), summing to 34 s.", "Its runs, timed or not, include those on the perfect crystal, and any on an element, but not those behind its hull of competing phases."]}}